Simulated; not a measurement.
{"formula": "ZrTeS", "space_group": "R3m", "property": "optical response and colour of a metal", "method": {"name": "r²SCAN+rVV10", "program": "dft", "known_error": "In our tests on 21 metals, its reflectance near 633 nm missed the measured one by 4 percentage points in the median, but by 19 to 28 in copper, TiN and AuAl₂, and in an earlier test by 38 in VN."}, "notes": ["The spectrum is that of independent particles, without local fields or spin–orbit coupling. The free electrons' damping isn't calculated, but taken as 0.1 eV. The transitions between bands are smeared by 0.1 eV, and their lifetimes, which would smooth peaks and dips, are left out.", "A reflectance is a flat surface's at normal incidence, and the colour is that of its mirror reflection in daylight. They and ε are means over polarisations. The film is free-standing and has that mean ε, and the sunlight is AM1.5G. The sphere is far smaller than the wavelength, and a value for a range is a mean over photon energy. The dip is the lowest clear local minimum from 390 to 750 nm, and its place is only rough.", "Local fields would change ε most for light polarised perpendicular to its layers."], "caution": "Some of these results are doubtful; see the notes after them.", "structure": {"cell": {"a": 3.839, "c": 19.401}, "sites": [["Zr", "3a", 0, 0, 0], ["Te", "3a", 0, 0, 0.2355], ["S", "3a", 0, 0, 0.7324]], "relaxed_in": "r²SCAN+rVV10", "starting_structure": "a calculated one from the Alexandria database"}, "values": {"unscreened_plasma_energy_of_free_electrons_eV": null, "polarisation_of_plasmon_and_onset": "none, as they are those of the mean ε", "lowest_plasmon_eV": null, "interband_onset_eV": 0.5, "reflectance_percent": {"450 nm": 26, "550 nm": 38, "633 nm": 49, "650 nm": 51}, "permittivity_at_633_nm": {"ε1": 1.3, "ε2": 9.5}, "dip_in_reflectance": {"wavelength_nm": 430, "reflectance_percent": 25}, "interband_ε2": {"0.5 eV": 0.93, "0.75 eV": 9.0, "1 eV": 8.2, "1.25 eV": 8.8, "1.5 eV": 21, "2 eV": 9.2, "3 eV": 5.2, "5 eV": 8.3}, "colour_CIELAB": {"L*": 69, "a*": 7, "b*": 18, "C*": 19}, "sunlight_absorbed_by_an_opaque_piece_percent": 60, "daylight_through_a_10_nm_film_percent": 49, "width_of_hyperbolic_range_eV": 0.0, "absorption_of_a_small_sphere_in_water_um2_per_um3": {"400 to 700 nm": 17, "700 to 1350 nm": 2.1}, "mean_interband_ε2_from_800_to_2500_nm": 9.4}, "ground_state": {"method": "r²SCAN+rVV10", "program": "dft", "energy_above_hull_meV_per_atom": 15, "magnetic_order": "none"}, "notes_on_the_results": {"notes": ["In this method it is a semimetal, whose few free carriers depend on how the Fermi level is smeared. Their plasma energy comes out about 0.5 eV (0.6 across c and 0.2 along c), which is too rough to count as a value, and the plasmon gets none either.", "Up to 8 eV, the mean ε₂ of the transitions between bands has local peaks of 26 at 1.6 eV and 10 at 5.5 eV. It first reaches 1 at 0.50 eV.", "At 633 nm, by axis, ε is −5.3 + 12i across c and 15 + 4.5i along c. Depending on the polarisation, it reflects 56% across c and 36% along c, a contrast of 21 points by the unrounded values.", "Between 0.5 and 5 eV, a small sphere of it in water absorbs with its most prominent peak at 2.36 eV, where its cross-section for each volume is 24 μm² per μm³ and ε is 0.00 + 6.3i for the polarisation that absorbs most. By 5 eV that cross-section has risen further, to 34. The sphere's plasmon needs ε₁ near −3.5 and a small ε₂.", "From 5.87 eV to 6.82 eV, ε₁ is negative for one polarisation and positive for another, and that is the widest of several such stretches. But to count as hyperbolic it has to be larger in size than ε₂ in both, and no such range is 0.05 eV wide. Within that stretch it comes nearest at 6.34 eV, where ε is −2.1 + 4.4i across c and 2.2 + 4.6i along c.", "The remaining notes are on the crystal's structure and ground state.", "Another structure of this formula, one built by analogy with a form of TiTeS, in space group P3m1, lies 7 meV per atom below the crystal.", "The ground state's bands, in r²SCAN+rVV10, touch or overlap only slightly, and that functional can close a real gap.", "Spin–orbit coupling takes the ground state's density of states at the Fermi level from 0.06 to 0.12 per eV per atom."]}, "run_times": {"this_property": ["r²SCAN+rVV10 single point with independent-particle optics (3 atoms, 864 k-points, 47 bands, k·p interpolation between the k-points): 32 s on 4 vCPUs (AMD EPYC)."]}}